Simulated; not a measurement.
{"formula": "RuAuAl2", "space_group": "P4/mmm", "property": "electric field gradients and quadrupole couplings", "method": {"name": "r²SCAN", "program": "dft", "known_error": "These runs use's own PAW data, which differ from the ground state's."}, "notes": ["The gradients are for atoms at rest. Vzz is the tensor's principal value of largest size. A coupling is the size of eQVzz/h, for the isotope's tabulated quadrupole moment Q (Stone, IAEA, INDC(NDS)-0833, 2021).", "Spin–orbit coupling is left out, which can move the gradients at and beside Au. In our tests it moved some heavy elements' by next to nothing, and Bi's in Bi₂Se₃ by over half."], "caution": "Some of these results are doubtful; see the notes after them.", "structure": {"cell": {"a": 3.134, "c": 5.857}, "sites": [["Ru", "1a", 0, 0, 0], ["Au", "1b", 0, 0, 0.5], ["Al", "2h", 0.5, 0.5, 0.2295]], "relaxed_in": "r²SCAN", "starting_structure": "a calculated one from the Alexandria database"}, "values": {"sites": {"Ru": {"Vzz_1e21_V_per_m2": 2.5, "asymmetry": 0.0, "isotope": "101Ru", "quadrupole_coupling_size_MHz": 27.8, "highest_NQR_line_MHz": 8.33}, "Au": {"Vzz_1e21_V_per_m2": -21.7, "asymmetry": 0.0, "Vzz_axis": "along c (towards a neighbouring Ru)", "isotope": "197Au", "quadrupole_coupling_size_MHz": 287, "highest_NQR_line_MHz": 144}, "Al": {"Vzz_1e21_V_per_m2": 0.32, "asymmetry": 0.0, "isotope": "27Al", "quadrupole_coupling_size_MHz": 1.12, "highest_NQR_line_MHz": 0.336}}}, "ground_state": {"method": "r²SCAN", "program": "dft", "energy_above_hull_meV_per_atom": 14, "magnetic_order": "none"}, "notes_on_the_results": {"notes": ["By Löwdin's projections in the DFT code, Au's d orbitals hold 9.56 electrons, and dxy + dx²−y² − (dxz + dyz)/2 − dz² is +0.04, with z along the axis of Vzz. These counts move charge from anions to cations, so they compare only between sites with like neighbours, and to about 0.03 electron. A positive imbalance makes Vzz more positive, but uneven p orbitals, which aren't counted, often outweigh it.", "The gradient at Au is less sure than the known error says. Those of linear gold(I) were 11 to 38% too small, and those of square-planar gold(III) up to 1.9 mm/s off, most of all where the measured one is near zero.", "At Ru and Al, a coarser mesh of k-points may change the gradient by up to a quarter, or by 0.04 × 10²¹ V/m² where it is small."]}, "run_times": {"this_property": ["r²SCAN single point with electric field gradients (4 atoms, 16,848 k-points): 56 s on 4 vCPUs (Intel Xeon).", "r²SCAN single point with electric field gradients on a coarser k-mesh as a check (4 atoms, 6,776 k-points): 29 s on 4 vCPUs (Intel Xeon).", "r²SCAN single point (4 atoms, 3,600 k-points): 10 s on 4 vCPUs (AMD EPYC).", "Together these used 6.3 vCPU-minutes."]}}